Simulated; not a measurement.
{"formula": "Ti8Mo2Ir", "space_group": "C2/m", "property": "pair of antisites", "of": {"defect": "Mo and Ti on each other's sites", "charge": 0}, "method": {"name": "r²SCAN supercell, relaxed in a fixed cell", "program": "dft", "known_error": "It wasn't checked against measurement; in our tests larger cells changed it by up to 0.52 eV, and may change it by more where the two atoms aren't neighbours or leave their sites."}, "notes": ["Two nearby atoms of unlike elements, from among Ir, Mo and Ti, were exchanged in a supercell of 66 atoms that repeats every 10.4 Å, and all atoms were relaxed in the fixed cell.", "An element's sites are numbered in the order in which the structure lists them.", "The values leave out spin–orbit coupling."], "structure": {"cell": {"a": 14.918, "b": 4.562, "c": 5.221, "beta": 91.77}, "sites": [["Ti", "4i", 0.0863, 0, 0.4347], ["Ti", "4i", 0.1791, 0, 0.9307], ["Ti", "4i", 0.358, 0, 0.7681], ["Ti", "4i", 0.4537, 0, 0.2635], ["Mo", "4i", 0.2703, 0, 0.3519], ["Ir", "2a", 0, 0, 0]], "relaxed_in": "r²SCAN", "starting_structure": "a calculated one from the Alexandria database"}, "values": {"energy_to_exchange_two_nearby_atoms_eV": -0.07}, "ground_state": {"method": "r²SCAN", "program": "dft", "energy_above_hull_meV_per_atom": 24, "magnetic_order": "none"}, "notes_on_the_results": {"notes": ["The cheapest pair is Mo–Ti3 (2.50 Å), whose exchange takes −0.07 eV. Since that is below zero, the crystal is lower with some atoms exchanged than in this order.", "The mean distance to the atoms that were nearest to each site goes from 2.66 to 2.77 Å with Ti on Mo's site (3 Ti and 1 Mo, which end at 2.60 to 2.86 Å) and from 2.61 to 2.63 Å with Mo on Ti3's site (3 Ti).", "A learned potential (PET-OMat) gave DFT its first guesses, and found no other low minimum by pushing the atoms around this pair, leaving aside any in which it goes back. Also relaxed: Mo–Ti1 (2.79 Å), 0.35 eV higher; Mo–Ti2 (2.55 Å), 0.55 eV higher; Mo–Ti2 (2.83 Å), 0.59 eV higher; Ir–Mo (4.38 Å), 0.61 eV higher; Ir–Mo (4.55 Å), 0.63 eV higher; Mo–Ti4 (2.79 Å), 0.67 eV higher; Ir–Ti1 (2.57 Å), 0.71 eV higher; Ir–Ti3 (3.32 Å), 0.93 eV higher. That comparison is only on the relaxation's coarser k-points. Further pairs were relaxed only with that potential, which puts Ir–Ti4 (2.76 Å) and Ir–Ti2 (2.71 Å) higher, though it can misrank them."]}, "run_times": {"this_property": ["The learned potential PET-OMat, relaxations of a supercell with an antisite pair (66 atoms, 11 defect positions): 32 s on 16 vCPUs (AMD EPYC).", "r²SCAN relaxation in a fixed cell, 15 runs (66 atoms, 18 k-points): from 50 s (6 steps) to 14 min (spin-polarised, 6 steps) on 16 vCPUs, summing to 51 min.", "r²SCAN single point, 18 runs: from 12 s (11 atoms, 900 k-points) to 16 min (66 atoms, 18 k-points, spin-polarised) on 16 vCPUs, summing to 93 min.", "r²SCAN single point (11 atoms, 108 k-points): 24 s on 4 vCPUs (Intel Xeon).", "Together these used 38 vCPU-hours.", "Its runs, timed or not, include those on the perfect crystal."]}}